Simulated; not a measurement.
{"formula": "RbNaCdCl4", "space_group": "P2_1/m", "property": "band gap", "method": {"name": "HSE06, without phonons or spin–orbit coupling, but for the values that name the coupling", "program": "dft"}, "notes": ["HSE06's band edges were sought on its k-mesh, at points where the ground state's bands lie at or near their edges, and where its own levels pointed to a narrower gap. So a place that symmetry doesn't fix is usually taken from those bands, and is only rough.", "Coordinates of k are in the reciprocal axes of the conventional cell."], "structure": {"cell": {"a": 6.907, "b": 6.975, "c": 8.7, "beta": 106.44}, "sites": [["Rb", "2e", 0.228, 0.25, 0.0462], ["Na", "2e", 0.2011, 0.25, 0.5496], ["Cd", "2e", 0.7528, 0.25, 0.6623], ["Cl", "2e", 0.5027, 0.25, 0.4022], ["Cl", "2e", 0.5839, 0.25, 0.8746], ["Cl", "4f", -0.0138, 0.4931, 0.2857]], "relaxed_in": "r²SCAN+rVV10", "starting_structure": "a calculated one from the Alexandria database"}, "values": {"band_gap_eV": 5.18, "gap_type": "indirect, but nearly direct", "valence_top_at": "near k = (0.2, 0, −0.33)", "conduction_bottom_at": "Γ", "least_direct_gap_eV": 5.19, "least_direct_gap_at": "Γ", "band_gap_with_spin_orbit_eV": 5.18}, "ground_state": {"method": "r²SCAN+rVV10", "program": "dft", "energy_above_hull_meV_per_atom": 95, "band_gap_eV": 4.36, "magnetic_order": "none"}, "notes_on_the_results": {"notes": ["At their nearest, the two edges' k-points lie 0.27 Å⁻¹ apart.", "Spin–orbit coupling doesn't change the gap in r²SCAN on this structure, and so is taken not to change HSE06's."], "on_the_method": {"known_error": "In our tests on ten ionic halides to which it gave 4 to 6 eV, HSE06 was 1.1 to 2.6 eV narrower than the measured band gap."}}, "run_times": {"this_property": ["HSE06 single point with band energies (14 atoms, 18 k-points, bands at 6 k-points): 40 s on 16 vCPUs (Intel Xeon).", "r²SCAN single point, 2 runs (14 atoms): 15 s (24 k-points) and 28 s (96 k-points) on 4 vCPUs (Intel Xeon).", "r²SCAN single point with band energies (14 atoms, 24 k-points, bands at 76 k-points): 17 s on 16 vCPUs (Intel Xeon).", "r²SCAN single point with band energies (14 atoms, 24 k-points, bands at 16 k-points): 22 s on 4 vCPUs (Intel Xeon).", "r²SCAN+SOC single point with band energies (14 atoms, 24 k-points, with a search for the band edges over many further k-points): 14 s on 16 vCPUs (Intel Xeon).", "Together these used 23 vCPU-minutes.", "Of these, the runs added for a study of the band edges with spin–orbit coupling (methods run: r²SCAN, r²SCAN+SOC) used 13 vCPU-minutes.", "A calculation may also rest on runs that weren't added for it."]}}